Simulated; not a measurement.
{"formula": "Ag6Zn12Al", "space_group": "R-3", "property": "plasma frequency and Fermi velocity", "method": {"name": "r²SCAN", "program": "The DFT code and BoltzTraP2 26.3.1", "known_error": "In our tests on 28 metals, its plasma frequencies missed the measured ones by 13% in the median and were mostly too high, most of all in the magnets Fe and FeSn, at 1.7 and 2.6 times the measured."}, "notes": ["BoltzTraP2 interpolated the bands from 2682 irreducible k-points. The sums over the Fermi surface are at 300 K, without spin–orbit coupling. The plasma frequency is Drude's, unscreened. All electrons are taken to have one mean free path λ, which isn't calculated. Correlations that make electrons heavier are left out."], "structure": {"cell": {"a": 9.501, "c": 11.282}, "sites": [["Ag", "18f", 0.0227, 0.4291, 0.7096], ["Zn", "18f", 0.0469, 0.1817, 0.8061], ["Zn", "18f", 0.0583, 0.8569, 0.4106], ["Al", "3a", 0, 0, 0]], "relaxed_in": "r²SCAN", "starting_structure": "a calculated one from the Alexandria database"}, "values": {"plasma_frequency_eV": 4.45, "rms_fermi_velocity_1e5_m_per_s": 8.05, "resistivity_times_mean_free_path_1e-16_ohm_m2": 21.7, "lowest_plasma_frequency_eV": 4.39, "highest_plasma_frequency_eV": 4.57, "resistivity_times_mean_free_path_along_best_axis_1e-16_ohm_m2": 21.3, "resistivity_times_mean_free_path_along_worst_axis_1e-16_ohm_m2": 22.0}, "ground_state": {"method": "r²SCAN", "program": "dft", "energy_above_hull_meV_per_atom": 40, "magnetic_order": "none"}, "notes_on_the_results": {"notes": ["The plasma frequency is 4.39 eV in the ab plane and 4.57 along c, with a root mean square of 4.45. On their own k-mesh, these sums have 0.18 states per eV and atom at the Fermi level.", "The resistivity times λ is 22.0 × 10⁻¹⁶ Ω m² in the ab plane and 21.3 along c, with a harmonic mean of 21.7."]}, "run_times": {"this_property": ["r²SCAN single point with band energies, 12 runs (19 atoms, 160 k-points): from 18 s (bands at 46 k-points) to 1.7 min (bands at 894 k-points) on 16 vCPUs, summing to 15 min.", "BoltzTraP2, band interpolation and Boltzmann transport, 5 runs (19 atoms, 9 bands): from 5 s (342 irreducible k-points) to 40 s (2,682 irreducible k-points) on 4 vCPUs (AMD EPYC), summing to 70 s.", "Together these used 4.0 vCPU-hours."]}}